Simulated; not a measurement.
{"molecule": "SiH3(NHtBu)", "what": "How (tert-butylamino)silane ionises, takes up an electron and breaks into ions, in the gas", "formula": "C4H13NSi", "ligands": {"NHtBu": "tert-butylamido"}, "about": "Each species is calculated as one molecule in vacuum, in its lowest form found. Molecules are chosen to fill series, and some have never been made.", "series": ["The ions of MH3(NHtBu), in the gas", "The ions of Si(NHtBu)X3, in the gas", "The ions of SiH3X, in the gas", "The ions of SiHₙ(NHtBu), in the gas", "The ions of SiH₄₋ₙ(NHtBu)ₙ, in the gas", "Ions by the loss of H from MH3(NHtBu), in the gas", "Ions by the loss of X from Si(NHtBu)X3, in the gas", "Ions by the loss of H from SiH3X, in the gas", "Ions by the loss of H from SiHₙ(NHtBu), in the gas", "Ions by the loss of H from SiH₄₋ₙ(NHtBu)ₙ, in the gas", "Ions by the loss of NHtBu from MH3(NHtBu), in the gas", "Ions by the loss of NHtBu from Si(NHtBu)X3, in the gas", "Ions by the loss of X from SiH3X, in the gas", "Ions by the loss of NHtBu from SiHₙ(NHtBu), in the gas"], "method": {"program": "PySCF 2.15.1, with density fitting. Our own code converges most of its orbitals, by direct minimisation, moves the atoms, and does some of its sums in a faster order.", "structures": "Relaxed in ωB97X-D3(BJ) and def2-TZVP (def2-SVP on C and H past 12 atoms), with core potentials beyond Kr, and with diffuse s and p functions for an anion. Differences of its forces gave the harmonic vibrations. Hirshfeld's charges and spins rest on spherical, spin-restricted Hartree–Fock atoms in their ground configurations, with fractional fillings.", "search": "A neutral's shapes, conformers and spins were searched with the learned potential OrbMol-v2, and then with DFT. Each ion was relaxed in its likely spins, first in def2-SVP, from the neutral's structure, from forms that the potential proposed and, with up to 8 atoms, from stretched and bent ones. It's the lowest form that any start reached, even if its bonds changed. Other isomers weren't searched for, and may lie lower.", "energies": "Differences of single points on those structures, with all electrons and scalar relativity (X2C), in x2c-TZVPPall with diffuse s, p and d functions (on H, x2c-TZVPall with a diffuse s). Each electronic state is the lowest found in ωB97X-D3(BJ), and the other methods start from it. Open shells are unrestricted, and so is a singlet where that was found to lower it. The main method is ωB97M-V, whose VV10 term is added after convergence, and B2GP-PLYP is a double hybrid. Each species has the spin that is lowest in ωB97M-V, unless all three other functionals put another lower. PBE0, and r²SCAN more so, tend to spread a hole or an extra electron too widely, which makes such ions too stable. An anion counts only if it holds its electron, in ωB97M-V and at its own structure, since the energy of one that doesn't depends on the basis.", "CCSD(T)": "On BHandHLYP's determinant of the same state, in x2c-QZVPPall with diffuse s to f functions (on H, x2c-TZVPPall with diffuse s and p). The empty orbitals are cut to the natural ones with fillings over about 10⁻⁴, and MP2 adds the rest. The valence is correlated, with the outer core of groups 1 to 12 and the filled d shell of groups 13 and 14. It isn't extrapolated to a complete basis.", "shared_terms": "Every method's value includes the same spin–orbit shift, from two-component X2C with Boettger's screening, in a split-valence basis, with 30% exact and 70% non-collinear Slater exchange, whose spin part is scaled where a transition metal's spin would otherwise change. In tests that scaling itself lowered a state by up to 0.14 eV (2% of an ionisation energy), and which states had it isn't recorded. The shift can also miss much of a degenerate level's lowering, which matters most in small radicals of heavy metals. Adiabatic values and thresholds are for 0 K, with the same unscaled zero-point energies. Vertical ones have none. An affinity is positive where the anion lies below the neutral.", "neutrals_whose_search_was_refined_in_PBE0-D3(BJ)_in_dft": ["SiH3(NHtBu)", "SiH2(NHtBu)", "SiH3", "NHtBu"]}, "checks_against_measurements": ["On 58 measured vertical ionisation energies of main-group molecules (all closed-shell, and mostly halides, hydrides and organics), ωB97M-V is off by a mean of 0.14 eV (1.3%), which passes the limit of 3% that was set beforehand, as do its trends. It had no case like this one, so this counts as unchecked.", "On 34 measured adiabatic ionisation energies of main-group molecules (mostly small hydrides, halides and alkyls, and none of Ga, In, Sn or Zn), ωB97M-V is off by a mean of 0.16 eV (1.6%), which passes the limit of 3% that was set beforehand, as do its trends. It had no case like this one, so this counts as unchecked.", "On 16 measured thresholds of dissociative ionisation (of halomethanes, three hydrides and three carbonyls), ωB97M-V is off by a mean of 0.25 eV (2.1%), which passes the limit of 3% that was set beforehand, as do its trends. It had no case like this one, so this counts as unchecked.", "Vertical affinities and the other thresholds have no check of their own."], "check_of_the_search": "120 of these molecules, of up to 25 atoms, were drawn at random and calculated again from other starts, with twice the search. Of 63 main-group ones, 59 kept their ionisation energies and adiabatic affinity within 0.05 eV (about 0.5% of an ionisation energy), and in 1 a value changed by over 0.2 eV or only one search found the ion. Of 57 with a transition metal, 54 kept their ionisation energies and adiabatic affinity within 0.05 eV (about 0.5% of an ionisation energy), and in none a value changed by over 0.2 eV or only one search found the ion.", "check_in_a_second_code": "Psi4 1.11 repeated ωB97M-V's single points for 56 small molecules drawn at random, from its own first guess and with no search for the electronic state. Of 99 adiabatic ionisation energies and affinities, 88 agree within 0.02 eV (about 0.2% of an ionisation energy, or 1% of an affinity), and 9 differ by over 0.1 eV. In 8 of those Psi4's total energies are the higher, as they would be if it stopped in a higher state. The median difference is 0.3 meV. ", "ionisation": {"vertical_ionisation_energy": {"eV": {"ωB97M-V": 8.8, "PBE0-D3(BJ)": 8.58, "r²SCAN-D4": 8.47, "B2GP-PLYP-D3(BJ)": 8.79, "CCSD(T)": 8.89}, "agreement": "They agree on its sign, and span 0.42 eV (5% of ωB97M-V's).", "of_which_eV": {"spin–orbit": 0.0}}, "adiabatic_ionisation_energy": {"eV": {"ωB97M-V": 8.34, "PBE0-D3(BJ)": 8.16, "r²SCAN-D4": 8.08, "B2GP-PLYP-D3(BJ)": 8.31, "CCSD(T)": 8.41}, "agreement": "They agree on its sign, and span 0.33 eV (4% of ωB97M-V's).", "of_which_eV": {"zero-point": -0.03, "spin–orbit": 0.0}}, "the_ion's_relaxation_from_the_neutral's_structure_in_ωB97M-V_eV": -0.44, "the_orbital_that_is_emptied_in_ωB97M-V": {"percent_on": {"N 2p": 71, "H 1s": 14, "C 2p": 12}, "rms_radius_Å": 1.6, "without_that_electron_it_is_a": "doublet"}}, "attachment": {"notes": ["At the neutral's structure, SiH3(NHtBu)⁻ isn't bound in these calculations, so no vertical affinity is given.", "No form of SiH3(NHtBu)⁻ was found that holds its electron and lies less than 1 eV above SiH3(NHtBu), in ωB97X-D3(BJ) and without zero-point energy."]}, "breaking": {"a_threshold_is": "The least energy that an electron has to bring, for two parts at rest in their lowest forms. An ion can appear later than that, since no barrier or rate of breaking is calculated, and attachment happens only at the molecule's resonances, which aren't calculated either. A negative threshold means that the step gives out energy. To break a bond into neutrals or an ion pair, an electron usually has to excite the molecule first, which can take several eV more than the energy given. Only the breaks that are listed were calculated, and another, such as one within a ligand or the loss of H2 or HX, may need less.", "breaks": [{"parts": [{"species": "SiH2(NHtBu)", "name": "(tert-butylamido)dihydridosilicon", "spins": {"SiH2(NHtBu)": "doublet", "SiH2(NHtBu)⁺": "singlet", "SiH2(NHtBu)⁻": "singlet"}, "in_ωB97M-V_eV": {"adiabatic ionisation energy": 6.11, "adiabatic electron affinity": 1.17}}, {"species": "H", "name": "hydrogen atom", "spins": {"H": "doublet", "H⁺": "singlet", "H⁻": "singlet"}, "in_ωB97M-V_eV": {"adiabatic ionisation energy": 13.45, "adiabatic electron affinity": 0.76}}], "thresholds": [{"bond dissociation energy at 0 K": "SiH3(NHtBu) → SiH2(NHtBu) + H", "eV": {"ωB97M-V": 3.85, "PBE0-D3(BJ)": 3.6, "r²SCAN-D4": 3.61, "B2GP-PLYP-D3(BJ)": 3.74, "CCSD(T)": 3.83}, "agreement": "They agree on its sign, and span 0.25 eV (6% of ωB97M-V's).", "of_which_eV": {"zero-point": -0.26, "spin–orbit": 0.0}}, {"dissociative ionisation": "e⁻ + SiH3(NHtBu) → SiH2(NHtBu)⁺ + H + 2 e⁻", "eV": {"ωB97M-V": 9.95, "PBE0-D3(BJ)": 9.89, "r²SCAN-D4": 9.94, "B2GP-PLYP-D3(BJ)": 9.86, "CCSD(T)": 10.01}, "agreement": "They agree on its sign, and span 0.15 eV (2% of ωB97M-V's).", "of_which_eV": {"zero-point": -0.21, "spin–orbit": 0.0}, "dissociation_energy_of_SiH3(NHtBu)⁺_into_these_in_ωB97M-V_eV": 1.62}, {"dissociative ionisation": "e⁻ + SiH3(NHtBu) → SiH2(NHtBu) + H⁺ + 2 e⁻", "eV": {"ωB97M-V": 17.3, "PBE0-D3(BJ)": 17.24, "r²SCAN-D4": 17.21, "B2GP-PLYP-D3(BJ)": 17.31, "CCSD(T)": 17.43}, "agreement": "They agree on its sign, and span 0.22 eV (1% of ωB97M-V's).", "of_which_eV": {"zero-point": -0.26, "spin–orbit": 0.0}, "dissociation_energy_of_SiH3(NHtBu)⁺_into_these_in_ωB97M-V_eV": 8.97}, {"dissociative attachment": "e⁻ + SiH3(NHtBu) → SiH2(NHtBu)⁻ + H", "eV": {"ωB97M-V": 2.68, "PBE0-D3(BJ)": 2.62, "r²SCAN-D4": 2.66, "B2GP-PLYP-D3(BJ)": 2.76, "CCSD(T)": 2.7}, "agreement": "They agree on its sign, and span 0.14 eV (5% of ωB97M-V's).", "of_which_eV": {"zero-point": -0.32, "spin–orbit": 0.0}}, {"dissociative attachment": "e⁻ + SiH3(NHtBu) → SiH2(NHtBu) + H⁻", "eV": {"ωB97M-V": 3.09, "PBE0-D3(BJ)": 3.02, "r²SCAN-D4": 2.93, "B2GP-PLYP-D3(BJ)": 3.23, "CCSD(T)": 3.11}, "agreement": "They agree on its sign, and span 0.30 eV (10% of ωB97M-V's).", "of_which_eV": {"zero-point": -0.26, "spin–orbit": 0.0}}, {"ion pair": "e⁻ + SiH3(NHtBu) → SiH2(NHtBu)⁺ + H⁻ + e⁻", "eV": {"ωB97M-V": 9.19, "PBE0-D3(BJ)": 9.3, "r²SCAN-D4": 9.26, "B2GP-PLYP-D3(BJ)": 9.35, "CCSD(T)": 9.29}, "agreement": "They agree on its sign, and span 0.16 eV (2% of ωB97M-V's).", "of_which_eV": {"zero-point": -0.21, "spin–orbit": 0.0}}]}, {"parts": [{"species": "SiH3", "name": "silyl radical", "spins": {"SiH3": "doublet", "SiH3⁺": "singlet", "SiH3⁻": "singlet"}, "in_ωB97M-V_eV": {"adiabatic ionisation energy": 7.97, "adiabatic electron affinity": 1.45}}, {"species": "NHtBu", "name": "tert-butylaminyl radical", "spins": {"NHtBu": "doublet", "NHtBu⁺": "singlet", "NHtBu⁻": "singlet"}, "in_ωB97M-V_eV": {"adiabatic ionisation energy, to NHtBu⁺ (rearranged)": 4.91, "adiabatic electron affinity": 0.74}, "notes": ["NHtBu⁺ has 1 stretched or broken C–C bond (2.46 Å) and 1 new C–N contact at a bonding distance (1.47 Å).", "In the search's def2-SVP, the lowest form with the neutral's bonds is a triplet 4.4 eV higher, which may not be a minimum."]}], "thresholds": [{"bond dissociation energy at 0 K": "SiH3(NHtBu) → SiH3 + NHtBu", "eV": {"ωB97M-V": 4.15, "PBE0-D3(BJ)": 3.91, "r²SCAN-D4": 3.77, "B2GP-PLYP-D3(BJ)": 4.09, "CCSD(T)": 4.11}, "agreement": "They agree on its sign, and span 0.38 eV (9% of ωB97M-V's).", "of_which_eV": {"zero-point": -0.23, "spin–orbit": 0.0}}, {"dissociative ionisation": "e⁻ + SiH3(NHtBu) → SiH3⁺ + NHtBu + 2 e⁻", "eV": {"ωB97M-V": 12.13, "PBE0-D3(BJ)": 12.13, "r²SCAN-D4": 12.11, "B2GP-PLYP-D3(BJ)": 12.1, "CCSD(T)": 12.21}, "agreement": "They agree on its sign, and span 0.11 eV (1% of ωB97M-V's).", "of_which_eV": {"zero-point": -0.21, "spin–orbit": 0.0}, "dissociation_energy_of_SiH3(NHtBu)⁺_into_these_in_ωB97M-V_eV": 3.79}, {"dissociative ionisation": "e⁻ + SiH3(NHtBu) → SiH3 + NHtBu⁺ (rearranged) + 2 e⁻", "eV": {"ωB97M-V": 9.06, "PBE0-D3(BJ)": 8.85, "r²SCAN-D4": 8.8, "B2GP-PLYP-D3(BJ)": 9.01, "CCSD(T)": 9.15}, "agreement": "They agree on its sign, and span 0.35 eV (4% of ωB97M-V's).", "of_which_eV": {"zero-point": -0.12, "spin–orbit": 0.0}, "dissociation_energy_of_SiH3(NHtBu)⁺_into_these_in_ωB97M-V_eV": 0.73}, {"dissociative attachment": "e⁻ + SiH3(NHtBu) → SiH3⁻ + NHtBu", "eV": {"ωB97M-V": 2.7, "PBE0-D3(BJ)": 2.6, "r²SCAN-D4": 2.5, "B2GP-PLYP-D3(BJ)": 2.84, "CCSD(T)": 2.74}, "agreement": "They agree on its sign, and span 0.34 eV (13% of ωB97M-V's).", "of_which_eV": {"zero-point": -0.28, "spin–orbit": 0.0}}, {"dissociative attachment": "e⁻ + SiH3(NHtBu) → SiH3 + NHtBu⁻", "eV": {"ωB97M-V": 3.42, "PBE0-D3(BJ)": 3.3, "r²SCAN-D4": 3.14, "B2GP-PLYP-D3(BJ)": 3.36, "CCSD(T)": 3.3}, "agreement": "They agree on its sign, and span 0.28 eV (8% of ωB97M-V's).", "of_which_eV": {"zero-point": -0.28, "spin–orbit": 0.0}}, {"ion pair": "e⁻ + SiH3(NHtBu) → SiH3⁻ + NHtBu⁺ (rearranged) + e⁻", "eV": {"ωB97M-V": 7.62, "PBE0-D3(BJ)": 7.54, "r²SCAN-D4": 7.53, "B2GP-PLYP-D3(BJ)": 7.76, "CCSD(T)": 7.77}, "agreement": "They agree on its sign, and span 0.24 eV (3% of ωB97M-V's).", "of_which_eV": {"zero-point": -0.17, "spin–orbit": 0.0}}]}], "notes": ["In ωB97M-V the lowest dissociative ionisation here is e⁻ + SiH3(NHtBu) → SiH3 + NHtBu⁺ (rearranged) + 2 e⁻, at 9.06 eV. It's the lowest in the other methods too.", "Of the thresholds given, the lowest whose ion keeps its own bonds is e⁻ + SiH3(NHtBu) → SiH2(NHtBu)⁺ + H + 2 e⁻, at 9.95 eV.", "In ωB97M-V the lowest dissociative attachment here is e⁻ + SiH3(NHtBu) → SiH2(NHtBu)⁻ + H, at 2.68 eV. Another is lower in PBE0-D3(BJ) and r²SCAN-D4."]}, "structures": [{"species": "SiH3(NHtBu)", "spin": "singlet", "in_ωB97X-D3(BJ)": {"parts": [{"part": "Si", "count": 1, "Hirshfeld_charge_e": 0.33}, {"part": "H", "count": 3, "distances_Å": {"Si–H": 1.487}, "Hirshfeld_charge_e": -0.08}, {"part": "NHtBu", "count": 1, "distances_Å": {"Si–N": 1.718}, "Hirshfeld_charge_e": -0.06}], "angles_degrees": {"H–Si–H": [106, 108, 109], "H–Si–N": [106, 112, 114]}, "zero_point_energy_eV": 4.483, "atoms_Å": "Si 0.000 0.000 0.000; H 0.069 -1.468 -0.223; H -1.415 0.447 -0.094; H 0.730 0.683 -1.111; C -0.006 2.610 1.673; C 1.018 1.573 2.145; C 2.428 1.995 1.704; C 0.963 1.450 3.672; N 0.665 0.269 1.562; H 0.019 2.728 0.576; H -1.025 2.315 1.966; H 0.214 3.595 2.113; H 2.711 2.970 2.136; H 3.173 1.250 2.028; H 2.482 2.074 0.607; H 1.673 0.684 4.025; H -0.047 1.157 3.998; H 1.228 2.404 4.156; H 1.213 -0.488 1.943"}}, {"species": "SiH3(NHtBu)⁺", "spin": "doublet", "⟨S²⟩_in_ωB97M-V": 0.75, "starts_relaxed": {"by the learned potential": 24, "by DFT": 2}, "in_ωB97X-D3(BJ)": {"parts": [{"part": "Si", "count": 1, "Hirshfeld_charge_e": 0.47, "Hirshfeld_spin": 0.04}, {"part": "H", "count": 3, "distances_Å": {"Si–H": 1.472}, "Hirshfeld_charge_e": -0.03, "Hirshfeld_spin": 0.0}, {"part": "NHtBu", "count": 1, "distances_Å": {"Si–N": 1.831}, "Hirshfeld_charge_e": 0.61, "Hirshfeld_spin": 0.91}], "angles_degrees": {"H–Si–H": [114, 115], "H–Si–N": [103, 104, 105]}, "zero_point_energy_eV": 4.454, "atoms_Å": "Si 0.000 0.000 0.000; H 0.232 -1.441 -0.188; H -1.400 0.369 0.280; H 0.656 0.863 -1.002; C 0.107 2.682 1.652; C 1.101 1.652 2.183; C 2.566 2.035 1.786; C 1.008 1.474 3.709; N 0.894 0.368 1.555; H 0.189 2.809 0.561; H -0.926 2.407 1.910; H 0.320 3.659 2.109; H 2.783 2.998 2.273; H 3.291 1.290 2.144; H 2.664 2.154 0.698; H 1.731 0.729 4.075; H -0.007 1.171 4.007; H 1.238 2.435 4.192; H 1.380 -0.395 2.031"}}], "run_times": ["ωB97X-D3(BJ) relaxations of a neutral species, with its vibrations, and its single points in four functionals and with spin–orbit coupling, and its ions at that structure, its Hartree–Fock orbitals and its dipole in small fields, in PySCF, 2 runs (18 to 19 atoms): 394 to 794 s each on 8 vCPUs (AMD EPYC, Intel Xeon).", "CCSD(T) in a quadruple-zeta basis, in PySCF, 9 runs (18 to 19 atoms): 199 to 2,047 s each on 16 vCPUs (AMD EPYC, Intel Xeon).", "search over the ions' shapes, conformers and spins, with the learned potential OrbMol-v2, 4 runs (4 to 19 atoms): 14 to 97 s each on 4 vCPUs (AMD EPYC, Intel Xeon).", "ωB97X-D3(BJ) relaxations of a cation, with its vibrations, and its single points in four functionals and with spin–orbit coupling, in PySCF, 2 runs (18 to 19 atoms): 393 to 530 s each on 8 vCPUs (AMD EPYC).", "ωB97X-D3(BJ) relaxations of an anion, in PySCF (19 atoms): 262 s on 8 vCPUs (AMD EPYC).", "ωB97X-D3(BJ) relaxations of an anion, with its vibrations, and its single points in four functionals and with spin–orbit coupling, in PySCF (18 atoms): 548 s on 8 vCPUs (AMD EPYC).", "ωB97X-D3(BJ) relaxations of a neutral species, with its vibrations, and its single points in four functionals and with spin–orbit coupling, and its ions at that structure, its Hartree–Fock orbitals and its dipole in small fields, in PySCF, 3 runs (1 to 15 atoms): 6 to 925 s each on 4 vCPUs (AMD EPYC, Intel Xeon).", "CCSD(T) in a quadruple-zeta basis, in PySCF, 6 runs (1 to 4 atoms): 4 to 25 s each on 4 vCPUs (AMD EPYC).", "ωB97X-D3(BJ) relaxations of a cation, with its vibrations, and its single points in four functionals and with spin–orbit coupling, in PySCF, 3 runs (1 to 15 atoms): 4 to 662 s each on 4 vCPUs (AMD EPYC).", "ωB97X-D3(BJ) relaxations of an anion, with its vibrations, and its single points in four functionals and with spin–orbit coupling, in PySCF, 3 runs (1 to 15 atoms): 4 to 408 s each on 4 vCPUs (AMD EPYC).", "CCSD(T) in a quadruple-zeta basis, in PySCF, 6 runs (15 atoms): 171 to 1,075 s each on 8 vCPUs (AMD EPYC)."]}